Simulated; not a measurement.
{"formula": "YCu", "space_group": "Pm-3m", "property": "relaxed structure and ground state", "method": {"name": "PBEsol", "program": "VASP 6.6.1", "in_general": "The crystal is relaxed with density functional theory in VASP, a plane-wave PAW code, using PBEsol, a GGA functional, with spin. DFT starts from a learned potential's guess (PET-MAD or PET-OMat) where that lies near the starting structure, and from the starting structure too where the guess goes far. A few collinear magnetic orders are tried wherever a moment survives, and the relaxation keeps the starting symmetry unless such an order lowers it. All this is at 0 K, for perfectly ordered crystals, without zero-point energy, spin–orbit coupling, a Hubbard U or long-range dispersion forces. VASP gives the energies, forces and stresses, and our own optimiser moves the atoms and the cell, with the stress corrected for the finite cutoff."}, "values": {"volume_Å3_per_atom": 20.11, "density_g_per_cm3": 6.29, "formation_energy_eV_per_atom": -0.226, "band_gap_eV": 0.0, "magnetic_order": "none"}, "structure": {"cell": {"a": 3.426}, "sites": [["Y", "1a", 0, 0, 0], ["Cu", "1b", 0.5, 0.5, 0.5]], "relaxed_in": "PBEsol", "starting_structure": "a calculated one from the Materials Project", "before_relaxation": {"space_group": "Pm-3m", "cell": {"a": 3.458}, "sites": [["Y", "1a", 0, 0, 0], ["Cu", "1b", 0.5, 0.5, 0.5]]}}, "notes_on_the_results": {"notes": ["Relaxed YCu: space group Pm-3m, 2 atoms in the primitive cell, 20.11 Å³ per atom, 6.29 g/cm³", "Neighbours: Y has 8 Cu at 2.97 Å and 6 Y at 3.43 Å. Cu has 8 Y at 2.97 Å and 6 Cu at 3.43 Å.", "Formation energy: −0.226 eV per atom, from hcp Y (space group P6_3/mmc) and fcc Cu (space group Fm-3m).", "Magnetism: no moments. No lower state came from starting with parallel spins.", "Band gap (PBEsol): none, so it is a metal. The density of states at the Fermi level, averaged over about 0.1 eV, is 0.56 per eV per atom."]}, "run_times": {"this_calculation": ["VASP, PBEsol single point, 3 runs (2 atoms, light settings): from 9 s (11×11×11 k-mesh) to 20 s (108 k-points, spin-polarised) on 16 vCPUs, summing to 43 s.", "The learned potential PET-OMat, finite-difference Hessian to precondition DFT's relaxation, 2 runs (2 atoms): 6 to 9 s each on 4 vCPUs.", "VASP, PBEsol relaxation, 2 runs (2 atoms, 3 steps): 24 s (1,024 k-points) and 32 s (2,916 k-points) on 16 vCPUs (AMD EPYC).", "VASP, PBEsol single point with band energies (2 atoms, 1,024 k-points, bands at 118 k-points): 20 s on 16 vCPUs (AMD EPYC).", "Together these used 33 vCPU-minutes."]}}